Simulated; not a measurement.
{"defect": "Si in place of Hf", "place": "3.0 Å from the electrode's outer plane at interface 1", "stack": "amorphous HfO₂ between Ru(0001) electrodes", "series": ["Si in place of the oxide's cation, in a stack of amorphous HfO₂ between Ru(0001) electrodes, by its depth", "Impurities in place of the oxide's cation at interface 1, in a stack of amorphous HfO₂ between Ru(0001) electrodes, by the element", "Si in place of the oxide's cation at the interface, for amorphous HfO₂ between electrodes, by the electrode"], "model": "The clean cell has 204 atoms and an area of 95 Å², with sides of 9.8 and 9.8 Å. It repeats the electrode and the oxide with no vacuum, so it's a shorted capacitor with two interfaces, whose outer planes of metal are 19.0 Å apart. The electrode is 5 atomic planes of hcp Ru(0001). It has r²SCAN's lattice. The oxide has its exact formula, with no further oxygen for the electrode. So thin a glass lies partly in layers along the electrodes. The learned potential PET-MAD melted the oxide and cooled it over 19 ps to its bulk's density, with springs that kept the electrode whole and the layers from mixing. r²SCAN took the lowest of 2 such stacks, tried 14 local disturbances on it (none of the last round lowered it by over 0.06 eV), and relaxed its atoms and period. It is one model, and a real interface has many structures. A barrier comes from a straight line through the oxide's inner potentials, extended towards the metal, though in a glass they can bend. ", "method": "Plane-wave PAW DFT, with waves that fade out about a cutoff of 510 eV and end at 561, a shifted 2×2×1 k-mesh and 0.2 eV of Gaussian smearing, extrapolated to none. The meta-GGA r²SCAN relaxed all the atoms. The screened hybrid HSE06, the meta-GGA LAK and the GGA PBEsol are single points on its structures. Each functional's last run had a search for lower electronic states, and a free spin unless a note says otherwise. A hybrid gives the oxide the widest gap of these, and is the least suited to the metal. The learned potential PET-MAD relaxed 46 starts at this site. r²SCAN relaxed 3 of the resulting forms. Before r²SCAN's lowest form was chosen, another learned potential relaxed 64 distortions of the best so far, and r²SCAN relaxed 2 of the new forms that it gave. The lattice is the clean stack's. Every formation energy includes r²SCAN's step to a 4×4×1 mesh, which is +0.07 eV. The oxide's band edges are its bulk's in the same functional, lined up by the potential at its inner atoms. A glass's lie in the tails of its bands. The cell is neutral, so any charge on the defect comes from the electrodes, whose Fermi level sets it. Every value is for this cell's 10.5 × 10¹³ defects per cm², with no correction to a lone defect. Inside the oxide that density favours smaller charges, lowers a positive defect's levels and raises a negative one's. No value has vibrations or temperature.", "known_errors": "Against 10 measured barriers for electrons, in stacks with stoichiometric interfaces, HSE06 was 1.34 eV off on average (42% of their size), mostly too low. That failed our check, as it did no better between like cases than predicting no change. Against 8 measured barriers for electrons, in stacks with oxidised interfaces, HSE06 was 0.80 eV off on average (25% of their size), mostly too low. That failed our check, as it did no better between like cases than predicting no change. A defect's shift of the barrier had the measured sign in 9 of 9 cases in HSE06, as a median over sites, though 7 of those medians were under 0.1 eV. No formation energy or size of a shift was checked. Where this model's barriers differ from a real gate's, a defect inside the oxide can take another charge there, and its energy differs by about its charge times that. In r²SCAN, doubling the cell's area (at one k-point) lowered the formation energies of charged defects inside the oxide by 0.07 to 0.21 eV in HfO₂ (four cases, averaging 3.5% of their mean size) and by 0.4 to 0.5 eV in SiO₂ (three, 23%). It moved two in amorphous Al₂O₃ by −0.1 and +0.7 eV, the second of which had rebuilt the small cell's glass, and two at an interface by up to 0.06 eV. A harder search, from other random starts, agreed within 0.02 eV in 22 of 23 sampled cases, and lowered one O vacancy in a glass by 1.4 eV (23%). Both used only PET-MAD. Further starts from another learned potential lowered 5 of 50 cases by over 0.1 eV, by a median of 0.4 eV (19%) and up to 4.8, and the method says whether this case had those. No search annealed, so a lower form can still be missed, above all in a glass.", "notes": ["In r²SCAN O155 has left its site, 3.2 Å from the electrode's outer plane at interface 1, in the amorphous HfO₂, for a place 2.4 Å away and 2.1 Å from the electrode's outer plane at interface 1. O165 also moved by over 1.7 Å. So the values are of the defect together with that rearrangement.", "In r²SCAN the bonding also changed over 5 Å from the defect (Ru68–O183 and Ru71–O183), which is particular to this model, and the bands' shifts include that dipole. Atoms there moved by up to 1.0 Å, so in another cell the energy could differ by half an eV or more.", "With a free spin HSE06 makes a false magnet of this electrode (0.26 μB on its average atom), so its values here have no spin.", "In LAK the spins of far atoms differ from the clean stack's, which adds noise to that energy."], "conventions": "A formation energy exchanges atoms with Si and hcp Hf. A solid element has its r²SCAN structure and no spin, and a hybrid's energy for a metal is a doubtful zero. Edges and peaks count from the Fermi level, and the near atoms' places from the defect, with z rising through the oxide from interface 1 to 2. The barrier runs from the Fermi level to the oxide's conduction edge. The bands' shift fades towards a far electrode because the two are shorted. The barrier's shift follows that of the bands back to the nearer interface, and a positive one raises the electrode's effective work function. A peak is one in the density of Kohn–Sham states on the oxide's atoms near the defect, between −5 and +2.8 eV, and isn't a charge transition level. An orbital of both spins that lay wholly on those atoms would count as two states.", "the_site_in_the_clean_stack_in_r²SCAN": [{"atom": "Hf108", "bonds_angstrom": ["O 2.03", "O 2.09", "O 2.13", "O 2.14", "O 2.15", "Ru 3.05", "Ru 3.22", "Ru 3.57"], "bader_charge": 2.55}], "formation_energy_eV": {"HSE06": 1.85, "LAK": 2.18, "r²SCAN": 2.17, "PBEsol": 2.09}, "electron_barrier_of_the_clean_interface_eV": {"HSE06": 2.34, "LAK": 1.93, "r²SCAN": 1.87, "PBEsol": 1.6}, "agreement_of_the_functionals": {"formation_energy": "the same sign in all, with a spread of 0.33 eV, or 16% of its mean size", "shift_of_the_barrier": "the same sign in all, with a spread of 0.10 eV, or 14% of its mean size"}, "relaxed_structure": {"r²SCAN": {"bonds_angstrom": {"Si205": {"O168": 1.61, "O132": 1.64, "O152": 1.64, "O141": 1.67}}, "new_bonds_between_host_atoms_angstrom": {"Ru62–O168": 2.12, "Ru68–O183": 2.18, "Ru75–O155": 2.13, "Hf77–O158": 2.09, "Hf93–O165": 2.3, "Hf103–O158": 2.11, "Hf150–O165": 2.11, "O155–Hf157": 2.04}, "broken_bonds_angstrom": {"Ru65–O114": 2.72, "Ru68–O114": 3.31, "Ru71–O183": 3.25, "Hf77–O165": 2.84, "Hf93–O155": 3.62, "Hf93–O158": 4.37, "Hf144–O158": 4.25, "Hf146–O152": 3.42, "Hf150–O168": 3.57, "O165–Hf167": 3.93}, "largest_move_of_a_host_atom_angstrom": {"within 5 Å": 2.8, "beyond": 0.98}, "near_atoms_angstrom": {"Si205": [0.0, 0.0, 0.0], "O168": [-1.25, -0.51, -0.87], "O132": [1.35, 0.45, -0.81], "O152": [-0.48, 0.96, 1.24], "O141": [0.66, -1.41, 0.61], "Hf98": [2.89, -0.87, 0.13], "O104": [2.42, -0.11, 2.06], "Ru62": [-1.01, -0.62, -2.97], "Hf146": [1.08, -1.74, 2.65], "Ru73": [1.63, 0.05, -2.97], "O97": [-0.88, -1.17, 3.07], "O158": [-3.36, -0.02, 0.58], "Hf150": [-2.56, -0.09, 2.42], "O86": [-1.52, -3.16, -0.66], "Hf157": [0.52, -3.51, -0.38], "O200": [2.37, -2.48, -1.06], "Ru61": [-0.2, 2.0, -3.04]}}}, "other_minima_without_the_electronic_search": {"r²SCAN": [{"eV_higher": 0.12, "bonded_to": "four O"}, {"eV_higher": 0.49, "bonded_to": "four O"}, {"eV_higher": 0.6, "bonded_to": "three O and one Ru"}]}, "electrons": {"HSE06": {"oxide_edges_nearest_the_defect_in_the_clean_stack_eV": {"valence": -3.19, "conduction": 2.36}, "those_edges_as_the_layer_of_defects_shifts_them_eV": {"valence": -3.64, "conduction": 1.91}, "peaks_that_it_adds_in_that_gap": "none found", "bader_electrons_gained_by_the_electrode": -0.17, "bader_charges": {"Si205": 3.29, "O168": -1.5, "O132": -1.5, "O152": -1.57, "O141": -1.55}, "their_changes_from_the_clean_stack": {"O168": -0.09, "O132": -0.21, "O152": -0.19, "O141": -0.16}, "shift_of_the_oxide's_bands_eV_by_distance_from_that_interface": {"5 Å": -0.43, "8 Å": -0.45, "10 Å": -0.37, "13 Å": -0.26, "15 Å": -0.11}}, "LAK": {"oxide_edges_nearest_the_defect_in_the_clean_stack_eV": {"valence": -2.64, "conduction": 1.95}, "those_edges_as_the_layer_of_defects_shifts_them_eV": {"valence": -3.07, "conduction": 1.52}, "peaks_that_it_adds_in_that_gap": "none found", "bader_electrons_gained_by_the_electrode": -0.17, "bader_charges": {"Si205": 3.34, "O168": -1.52, "O132": -1.52, "O152": -1.58, "O141": -1.56}, "their_changes_from_the_clean_stack": {"O168": -0.11, "O132": -0.23, "O152": -0.21, "O141": -0.17}, "spin_on_the_near_atoms_muB": 0.03, "shift_of_the_oxide's_bands_eV_by_distance_from_that_interface": {"5 Å": -0.41, "8 Å": -0.44, "10 Å": -0.36, "13 Å": -0.26, "15 Å": -0.12}}, "r²SCAN": {"oxide_edges_nearest_the_defect_in_the_clean_stack_eV": {"valence": -2.56, "conduction": 1.89}, "those_edges_as_the_layer_of_defects_shifts_them_eV": {"valence": -2.98, "conduction": 1.47}, "peaks_that_it_adds_in_that_gap": "none found", "bader_electrons_gained_by_the_electrode": -0.18, "bader_charges": {"Si205": 3.3, "O168": -1.49, "O132": -1.49, "O152": -1.57, "O141": -1.54}, "their_changes_from_the_clean_stack": {"O168": -0.11, "O132": -0.23, "O152": -0.21, "O141": -0.17}, "spin_on_the_near_atoms_muB": 0.0, "shift_of_the_oxide's_bands_eV_by_distance_from_that_interface": {"5 Å": -0.4, "8 Å": -0.42, "10 Å": -0.35, "13 Å": -0.24, "15 Å": -0.11}}, "PBEsol": {"oxide_edges_nearest_the_defect_in_the_clean_stack_eV": {"valence": -2.27, "conduction": 1.62}, "those_edges_as_the_layer_of_defects_shifts_them_eV": {"valence": -2.67, "conduction": 1.23}, "peaks_that_it_adds_in_that_gap": "none found", "bader_electrons_gained_by_the_electrode": -0.17, "bader_charges": {"Si205": 3.21, "O168": -1.43, "O132": -1.43, "O152": -1.51, "O141": -1.49}, "their_changes_from_the_clean_stack": {"O168": -0.11, "O132": -0.23, "O152": -0.22, "O141": -0.18}, "spin_on_the_near_atoms_muB": 0.0, "shift_of_the_oxide's_bands_eV_by_distance_from_that_interface": {"5 Å": -0.37, "8 Å": -0.39, "10 Å": -0.32, "13 Å": -0.23, "15 Å": -0.1}}}, "run_times": ["search of the defect's forms with the learned potential PET-MAD (204 atoms): 737 s on 16 vCPUs (AMD EPYC).", "relaxation with r²SCAN, 7 runs (204 atoms): 102 to 934 s each on 16 vCPUs (AMD EPYC, Intel Xeon).", "single point with r²SCAN, 4 runs (204 atoms): 483 to 2,830 s each on 16 vCPUs (AMD EPYC, Intel Xeon).", "relaxations with a learned potential, and not DFT (204 atoms): 12 s on one shared H100.", "single point with HSE06, 3 runs (204 atoms): 66 to 1,235 s each on one H200.", "single point with LAK, 2 runs (204 atoms): 3,796 to 6,884 s each on 16 vCPUs (AMD EPYC).", "single point with PBEsol, 2 runs (204 atoms): 479 to 937 s each on 16 vCPUs (AMD EPYC, Intel Xeon)."]}